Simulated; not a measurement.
{"material": "amorphous Al₀.₉La₀.₁O₁.₅ on InGaAs₂", "family": "amorphous insulators on silicon, germanium and other cubic channels", "design": {"channel": "InGaAs2", "host": "Al", "guest": "La", "share": 0.1, "nitrogen": 0}, "what": "band alignment of amorphous Al₀.₉La₀.₁O₁.₅ and InGaAs₂(001), as the mean of 10 stacks", "method": "A stack is periodic, with two abrupt interfaces on InGaAs₂(001), and has no native oxide, interlayer or hydrogen. No fixed charge is added. Both of the channel's faces end in Ga and In. The insulator has just enough extra anions to take the electrons of the faces' cut bonds. The channel is an unstrained, ordered cell of eight atoms, and not a random alloy. The insulator was melted and quenched between the faces by the learned potential PET-MAD, with every mass set to 25 u, under restraints that keep the channel whole, its back bonds free of anions, the anions apart and the film unpolarised. Then r²SCAN relaxed it for up to about eight steps at one k-point, with the channel's inner planes held, and lined up the two sides by the potentials at their atoms. The insulator's edges are medians over 6 cells of the glass alone, which PET-MAD quenched and r²SCAN relaxed. They are from PBE0 with 1/ε∞ of exact exchange, in one snapshot of PET-MAD's zero-point and 300 K vibrations. The channel's edges are HSE06's at r²SCAN's lattice, with the valence edge raised as spin–orbit coupling raises r²SCAN's. The code is our DFT code, but for the channel's lattice and spin–orbit shift and the glass's ε∞, which are VASP's. VASP is version 6.6.1, in our patched build r9 for the channel, and our patched build r10 for the permittivity. Stacks and cells of the glass are tested by their structures, with limits of our own, and those that fail are left out of the means. A stack fails if no chain of bonds leads through its insulator, if it holds a molecule of N₂, or if it partly crystallised. A cell of the glass fails for either of the last two reasons, and also counts as partly crystallised if neighbouring cations' bond-order vectors q₆ overlap by over 0.5 on average. One with a bond between two anions is also run in r²SCAN on 2×2×2 k-points, and fails unless it has a gap of at least 0.5 eV there. Any that fail several tests are counted under only one. The method's own check against measurements was made without these tests. PET-MAD gives forces in two ways, as the gradient of its energy and by a quicker direct prediction, which needn't agree with it. The glass alone was quenched with the gradient. The stacks, and the glasses in the method's own check against measurements, were quenched with the direct forces. On average, the middles of the stacks' films are 93% as dense as the glass. The optical permittivity is from r²SCAN in VASP.", "check_against_measurements": {"summary": "This method failed its check, against internal photoemission from one group on 12 channels and photoemission from seven groups on silicon. Between channels, a change in the insulator's conduction edge over the channel's valence edge was 0.68 eV off (root mean square), where 0.5 was allowed and predicting no change gives 0.70. A change of insulator was 0.69 eV off for electrons, against 0.64, and 0.87 for holes, against 0.92. Without silica, both were about twice as far off as predicting no change. Against internal photoemission, the conduction edges of insulators other than silica lay 0.5 eV too low on silicon, on average, and 0.5 eV too high on germanium. Barriers for holes were 0.7 eV too high on average, and Al₂O₃'s and HfO₂'s on silicon 0.9 to 2.3 eV too high. Nine of the alloy channels weren't compared, SiGe among them. The channel's gap, which the barrier for electrons subtracts, is unchecked, as are the density, the permittivity and the bonds.", "properties": {}}, "caveats": ["The potential feels no long-range field, and it sets where the ions near the interface end up, and so the interface's dipole. Melting eight pairs again in r²SCAN moved their mean barriers by up to 0.7 eV, and the standard errors leave that out.", "A stack has a gap if r²SCAN gives it over 0.3 eV at its one k-point. The others are averaged in, and the mean is unsound if they are the majority.", "By our own rule, a cell is partly crystallised if its cations' strongest Bragg peak is over half a perfect crystal's. Glassy ones have 0.15 to 0.4 of it, and some lie between.", "The hybrid's gaps of these glasses can miss those of real films by about 2 eV either way. Silica's is 9.9 eV against a measured 8.9 (Afanas'ev and Stesmans, 2000)."], "against_photoemission": "This very pair wasn't compared. In the check's Al₂O₃ on InGaAs₂, the insulator's conduction edge over the channel's valence edge is 0.27 eV below one group's measured value, and the barrier for holes is 1.33 eV above what follows from that group's gap of the insulator. This design may miss by another amount.", "percent_of_stacks_with_a_gap": 100.0, "channel_gap_ev": 0.52, "values": {"electron_barrier_ev": 2.943, "hole_barrier_ev": 3.607, "insulator_gap_ev": 7.07, "density_g_cm3": 3.393, "optical_permittivity": 2.827}, "standard_errors_of_sampling": {"electron_barrier_ev": 0.115, "hole_barrier_ev": 0.132, "insulator_gap_ev": 0.139, "density_g_cm3": 0.052, "optical_permittivity": 0.036}, "standard_deviation_between_stacks_ev": 0.287, "with_the_glass_edges_from": {"r2scan": {"electron_barrier_ev": 2.111, "hole_barrier_ev": 1.773}, "hse06": {"electron_barrier_ev": 2.363, "hole_barrier_ev": 2.605}, "dielectric_dependent_pbe0_at_rest": {"electron_barrier_ev": 3.055, "hole_barrier_ev": 3.68}}, "tests_of_the_structures": {"stacks": {"calculated": 10, "passed": 10}, "cells_of_the_glass": {"calculated": 6, "passed": 6}}, "definitions": "The barrier for holes is the channel's valence edge less the insulator's, and that for electrons is the insulator's conduction edge less the channel's. By our own rule, the glass's valence edge passes over one filled level for every 20 anions, which in oxides usually puts it 0.2 to 0.7 eV under the highest, and with nitrogen can put it further. Its conduction edge passes over up to as many empty levels that are spread over fewer than ten atoms.", "run_times": ["r²SCAN and HSE06 on the channel's crystal in our DFT code (8 atoms): 279 s on 16 vCPUs (AMD EPYC).", "melt and quench of the insulator on the channel with PET-MAD, 10 runs (265 atoms): 664 to 1,689 s each on 16 vCPUs (AMD EPYC, Intel Xeon).", "r²SCAN relaxation of the stack in our DFT code, 10 runs (265 atoms): 257 to 719 s each on 16 vCPUs (AMD EPYC, Intel Xeon).", "melt, quench and vibrations of the glass with PET-MAD, on its energy's gradient, 6 runs (120 atoms): 4,517 to 4,738 s each on 4 vCPUs (AMD EPYC).", "r²SCAN relaxation of the glass in our DFT code, 6 runs (120 atoms): 116 to 325 s each on 16 vCPUs (AMD EPYC, Intel Xeon).", "levels of the glass in our DFT code, once with HSE06 and twice with dielectric-dependent PBE0, 6 runs (120 atoms): 191 to 395 s each on 16 vCPUs (AMD EPYC, Intel Xeon)."]}